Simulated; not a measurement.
{"formula": "C15H8Br2O3", "space_group": "P-1", "property": "band gap", "method": {"name": "HSE06, without phonons or spin–orbit coupling, but for the values that name the coupling", "program": "dft", "known_error": ""}, "notes": ["HSE06's band edges were sought on its k-mesh, at points where the ground state's bands lie at or near their edges, and where its own levels pointed to a narrower gap. So a place that symmetry doesn't fix is usually taken from those bands, and is only rough.", "Coordinates of k are in the reciprocal axes of the conventional cell."], "values": {"band_gap_eV": 3.02, "gap_type": "indirect", "valence_top_at": "zone-boundary point k = (0, 0.5, −0.5)", "conduction_bottom_at": "zone-boundary point k = (0.5, −0.5, 0)", "least_direct_gap_eV": 3.08, "least_direct_gap_at": "near k = (0.16, 0.38, 0.35)", "band_gap_with_spin_orbit_eV": 3.02}, "structure": {"cell": {"a": 6.762, "b": 6.786, "c": 14.703, "alpha": 91.71, "beta": 101.79, "gamma": 99.02}, "sites": [["C", "2i", 0.1834, 0.1609, 0.3424], ["C", "2i", 0.2099, 0.2343, 0.2579], ["C", "2i", 0.2065, 0.2953, 0.4184], ["C", "2i", 0.1981, 0.3236, 0.7695], ["C", "2i", 0.213, 0.392, 0.8609], ["C", "2i", 0.229, 0.4671, 0.7066], ["C", "2i", 0.2606, 0.4374, 0.2472], ["C", "2i", 0.2572, 0.501, 0.4097], ["C", "2i", 0.2587, 0.5973, 0.8867], ["C", "2i", 0.2845, 0.5697, 0.3234], ["C", "2i", 0.2694, 0.616, 0.5798], ["C", "2i", 0.2756, 0.6725, 0.7326], ["C", "2i", 0.2862, 0.6545, 0.4866], ["C", "2i", 0.2913, 0.7412, 0.8247], ["C", "2i", 0.3027, 0.7666, 0.6499], ["H", "2i", 0.15, 0.0021, 0.3505], ["H", "2i", 0.165, 0.1658, 0.7483], ["H", "2i", 0.1865, 0.238, 0.4844], ["H", "2i", 0.1902, 0.2866, 0.9132], ["H", "2i", 0.2825, 0.4897, 0.1805], ["H", "2i", 0.3272, 0.7287, 0.3174], ["H", "2i", 0.3292, 0.8987, 0.8464], ["H", "2i", 0.3685, 0.9692, 0.5753], ["O", "2i", 0.2232, 0.4304, 0.6146], ["O", "2i", 0.3315, 0.8358, 0.4716], ["O", "2i", 0.3524, 0.9601, 0.6413], ["Br", "2i", 0.1808, 0.0543, 0.153], ["Br", "2i", 0.2805, 0.6815, 0.0132]], "relaxed_in": "r²SCAN+rVV10", "starting_structure": "a measured one from the Crystallography Open Database"}, "ground_state": {"method": "r²SCAN+rVV10", "program": "dft", "energy_above_hull_meV_per_atom": 283, "band_gap_eV": 2.34, "magnetic_order": "none"}, "notes_on_the_results": {"notes": ["Spin–orbit coupling doesn't change the gap in r²SCAN on this structure, and so is taken not to change HSE06's.", "The remaining notes are on the crystal's structure and ground state.", "Its volume ends 7% smaller than in the measured structure from which it began. The calculation leaves out thermal and zero-point expansion."]}, "run_times": {"this_property": ["HSE06 single point with band energies (56 atoms, 18 k-points, bands at 8 k-points): 78 s on 32 vCPUs (Intel Xeon).", "r²SCAN single point, 2 runs (56 atoms): 15 s (18 k-points) and 34 s (72 k-points) on 16 vCPUs (Intel Xeon).", "r²SCAN single point with band energies, 2 runs (56 atoms, 18 k-points): 21 s (bands at 59 k-points) and 43 s (bands at 71 k-points) on 16 vCPUs (Intel Xeon).", "r²SCAN+SOC single point with band energies (56 atoms, 18 k-points, with a search for the band edges over many further k-points): 47 s on 16 vCPUs (Intel Xeon).", "Together these used 84 vCPU-minutes.", "Of these, the runs added for a study of the band edges with spin–orbit coupling (methods run: r²SCAN, r²SCAN+SOC) used 43 vCPU-minutes.", "A calculation may also rest on runs that weren't added for it."]}}